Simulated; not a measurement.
{"formula": "Ba4In6O13", "space_group": "Iba2", "property": "core-level binding energy in X-ray photoemission", "of": {"line": "In 3d5/2"}, "method": {"name": "HSE06 without the valence electrons' spin–orbit coupling, with a core electron taken out of one atom in a supercell of 92 atoms, and the valence electrons relaxed (ΔSCF)", "program": "dft", "known_error": "In our tests without moments, this calculation in HSE06 put 15 measured lines of elements past Ti too low by 0.4 to 2.8 eV, so only differences between one element's crystals should be set against measurements."}, "notes": ["The hole leaves the supercell charged. The DFT code adds 0.42 eV for its periodic images, with the electrons' permittivity of 4.3 to 4.5 that it gives in r²SCAN.", "Counted from the valence band's top, an energy tells as much of that top as of the atom's charge, and a spectrum that is counted from the Fermi level would lie higher.", "The sites of In are numbered as the structure lists them, and a value without a site is the mean over its atoms.", "The energies are the calculation's own, with no measured line to set their scale. In the supercell, the DFT code's search for a lower state of the electrons was off. Satellites, vibrations and surfaces are left out.", "The remaining notes are on the crystal's structure and ground state.", "The gap of an oxide of Zn, Cd, In or tetravalent Sn in r²SCAN is often half the real one."], "structure": {"cell": {"a": 11.88, "b": 21.009, "c": 5.822}, "sites": [["Ba", "8c", 0.1234, 0.3362, 0], ["Ba", "8c", 0.1313, 0.1559, 0.007], ["In", "8c", 0.1061, 0.4523, 0.5023], ["In", "8c", 0.124, 0.2471, 0.5014], ["In", "8c", 0.1284, 0.0368, 0.5635], ["O", "4a", 0, 0, 0.2895], ["O", "8c", 0.0035, 0.2404, 0.7581], ["O", "8c", 0.0774, 0.4545, 0.8696], ["O", "8c", 0.117, 0.3547, 0.4813], ["O", "8c", 0.1322, 0.1319, 0.4981], ["O", "8c", 0.2195, 0.0351, 0.8968], ["O", "8c", 0.2492, 0.2472, 0.2497]], "relaxed_in": "r²SCAN", "starting_structure": "a calculated one from the Materials Project"}, "values": {"binding_energy_from_the_valence_band_top_eV": 440.53, "binding_energy_from_the_valence_band_top_by_site_eV": {"In1": 440.81, "In2": 439.84, "In3": 440.93}, "counted_from": "the valence band's top"}, "ground_state": {"method": "r²SCAN", "program": "dft", "energy_above_hull_meV_per_atom": 32, "magnetic_order": "none"}, "notes_on_the_results": {"notes": ["The same calculation in plain r²SCAN gives a mean of 443.41 eV. Part of that difference is the core's own, and alike in all of the element's crystals."]}, "run_times": {"this_property": ["HSE06 single point (46 atoms, 12 k-points): 2.1 min on 16 vCPUs (AMD EPYC).", "r²SCAN DFPT permittivity and Born charges with their ground state (46 atoms, 48 k-points, 192-point k-mesh for the density and further k-points of its own for the field's response): 11 min on 16 vCPUs (AMD EPYC).", "pydefect, image-charge correction: 2 s on 4 vCPUs (AMD EPYC).", "HSE06 ΔSCF core-level binding energy from a ground state and a spin-polarised core-hole run, 3 runs (92 atoms, 6 k-points): 29 min to 1.8 h each on 32 vCPUs, summing to 2.8 h.", "r²SCAN single point (46 atoms, 12 k-points): 30 s on 4 vCPUs (AMD EPYC).", "r²SCAN ΔSCF core-level binding energy from a ground state and a spin-polarised core-hole run, 3 runs (92 atoms, 6 k-points): 2.3 to 2.9 min each on 16 vCPUs (AMD EPYC), summing to 7.5 min.", "Together these used 96 vCPU-hours."]}}